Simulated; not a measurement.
{"formula": "Ti3RhPd2", "space_group": "Pmmm", "property": "electric field gradients and quadrupole couplings", "method": {"name": "r²SCAN", "program": "our DFT code", "known_error": "In our tests on 74 crystals, none a known magnet or with a U, 83 quadrupole couplings lay typically 10% from the measured ones, but small ones can be far off, and in four salts with nearly degenerate d orbitals Fe's Mössbauer splittings were mostly 1.6 to 3 times too large."}, "notes": ["The gradients are for atoms at rest. Vzz is the tensor's principal value of largest size. A coupling is the size of eQVzz/h, for the isotope's tabulated quadrupole moment Q (Stone, IAEA, INDC(NDS)-0833, 2021). A site's number counts its element's sites in the structure's order.", "The gradient at Pd is what is left of large parts that cancel. In our repeats of gradients over 0.3 × 10²¹ V/m² that passed our other checks, our DFT code's and VASP's sizes differed by over a quarter at 3 of 36 sites of Pd and 12 of 55 of Pt.", "The gradients are those of the magnetic state, whose order, uneven filling of the orbitals or slight distortion can give a site a gradient or an asymmetry that the structure's symmetry forbids. Where it makes a site's atoms differ, the largest is given. An NQR line leaves out the hyperfine field of that order, which would split it.", "The remaining notes are on the crystal's structure and ground state.", "r²SCAN can give a metal moments that are too large, or that the real one lacks, and can choose the wrong order."], "caution": "Some of these results are doubtful; see the notes after them.", "values": {"sites": {"Ti1": {"Vzz_1e21_V_per_m2": -0.19, "asymmetry": 0.07, "Vzz_axis": "along a (towards a neighbouring Ti)", "isotope": "49Ti", "quadrupole_coupling_size_MHz": 1.13, "highest_NQR_line_MHz": 0.241}, "Ti2": {"Vzz_1e21_V_per_m2": -0.09, "asymmetry": 0.6, "Vzz_axis": "along c (towards a neighbouring Ti)", "isotope": "49Ti", "quadrupole_coupling_size_MHz": 0.512, "highest_NQR_line_MHz": 0.106}, "Rh": {"Vzz_1e21_V_per_m2": -4.41, "asymmetry": 0.46}, "Pd": {"Vzz_1e21_V_per_m2": -2.67, "asymmetry": 0.4, "isotope": "105Pd", "quadrupole_coupling_size_MHz": 42.7, "highest_NQR_line_MHz": 12.4}}}, "structure": {"cell": {"a": 2.879, "b": 3.699, "c": 8.578}, "sites": [["Ti", "1a", 0, 0, 0], ["Ti", "2q", 0, 0, 0.34], ["Rh", "1h", 0.5, 0.5, 0.5], ["Pd", "2t", 0.5, 0.5, 0.1667]], "relaxed_in": "r²SCAN", "starting_structure": "a calculated one from the Alexandria database"}, "ground_state": {"method": "r²SCAN", "program": "our DFT code", "energy_above_hull_meV_per_atom": 51, "magnetic_order": "ferromagnetic", "kind_of_order_is_decided_in_this_method": false}, "notes_on_the_results": {"notes": ["At Ti2, a coarser mesh of k-points changes the gradient by 7%.", "At Rh and Pd, a coarser mesh of k-points may change the gradient by up to a quarter, or by 0.04 × 10²¹ V/m² where it is small.", "The remaining notes are on the crystal's structure and ground state.", "The crystal's relaxation began in space group P4/mmm with 6 atoms in the primitive cell, and didn't keep that symmetry.", "The magnetic order is undecided, since an order that lay near or below parallel spins in rougher runs has no final run on this structure."]}, "run_times": {"this_property": ["Our DFT code, r²SCAN single point with electric field gradients, 2 runs (12 atoms, spin-polarised): 2.2 min (480 k-points) and 5.3 min (1,008 k-points) on 4 vCPUs (Intel Xeon)."]}}